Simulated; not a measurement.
{"formula": "HgPSe2S", "space_group": "P-1", "property": "refractive index and optical absorption", "method": {"name": "r²SCAN+rVV10 by independent particles, moved to HSE06's gap, without excitons, local fields, phonons or spin–orbit coupling", "program": "dft", "known_error": "In our tests on 54 crystals with direct gaps over 1.2 eV, it missed the refractive index measured below the gap by 3% on average, while Abbe numbers were about a quarter too high, and absorption near the edge was often only half the measured."}, "notes": ["Local fields would lower the index and the absorption most for light polarised perpendicular to its chains. If p, d or f levels of Hg form a band edge, spin–orbit coupling mixes them, which can brighten a weak or forbidden transition, though not one that parity forbids, and can shrink the spread between polarisations.", "The onsets share the error of HSE06's gap. In our tests on 150 semiconductors to which it gave 1 to 4 eV, HSE06 missed the measured gap by 0.3 eV on average, and was up to about 1 eV too narrow in ionic ones.", "Coordinates of k are in the reciprocal axes of the conventional cell.", "The remaining notes are on the crystal's structure and ground state.", "The gap in r²SCAN+rVV10 is typically 20 to 30% too narrow, by our tests."], "caution": "The crystal's structure or ground state is in some doubt; see the notes after the results.", "values": {"refractive_index_at_long_wavelengths": 2.68, "electronic_permittivity": 7.16, "refractive_index_at_589_nm": 2.93, "refractive_index_at_589_nm_by_polarisation": {"at 15° from c": 2.66, "at 26° from b": 2.92, "at 20° from a": 3.19}, "birefringence_at_long_wavelengths": 0.446, "birefringence_at_589_nm": 0.527, "abbe_number": null, "onset_of_direct_absorption_at_1_per_μm_eV": 2.58, "onset_above_band_gap_eV": 0.43, "onset_of_direct_absorption_at_10_per_μm_eV": 3.12, "direct_absorption_at_589_nm_per_μm": 0, "efficiency_of_an_ideal_solar_cell_0.5_μm_thick_by_direct_absorption_percent": 8.7}, "structure": {"cell": {"a": 6.336, "b": 6.812, "c": 7.271, "alpha": 97.77, "beta": 104.84, "gamma": 117.86}, "sites": [["Hg", "2i", 0.1453, 0.2873, 0.5082], ["P", "2i", 0.4397, 0.9426, 0.3299], ["Se", "2i", 0.2615, 0.7776, 0.7439], ["Se", "2i", 0.5761, 0.3914, 0.7526], ["S", "2i", 0.1013, 0.9012, 0.2005]], "relaxed_in": "r²SCAN+rVV10", "starting_structure": "a calculated one from the Open Quantum Materials Database"}, "ground_state": {"method": "r²SCAN+rVV10", "program": "dft", "energy_above_hull_meV_per_atom": 0, "magnetic_order": "none"}, "notes_on_the_results": {"notes": ["Every transition is moved up by 0.53 eV, which makes the least direct gap 2.54 eV, as in HSE06. The band gap in HSE06 is 2.14 eV, and without phonons nothing is absorbed between the two.", "The transition across r²SCAN+rVV10's least direct gap, at a point near k = (−0.03, 0.09, 0.07), is weak: its Kane energy 2|p|²/m is 0.54 eV, as a mean over polarisations. The first transition at that point whose mean Kane energy is 1 eV or more lies 0.67 eV higher.", "Some polarisation reaches 1 per μm at 2.54 eV, and at 2.73 eV all of them do, a spread of 0.19 eV. The first polarisation lies at 24° from b and the last at 37° from a, 83° apart.", "Up to 10 eV, the mean ε₂, smoothed by 0.1 eV, has peaks of 12 at 4.4 eV and 6.8 at 7.3 eV.", "The mean index rises by 0.3034 from 656 to 486 nm, for an Abbe number of 6.4, which doesn't count, since the crystal absorbs at or near those wavelengths.", "Sunlight (AM1.5G) offers 11.6 mA/cm² above the band gap of 2.14 eV, of which a film 500 nm thick on a mirror, with no reflection at its front, absorbs 5.2 by direct transitions. With only the radiative loss of a perfect absorber with that gap, a film's efficiency would be 8.7%. With so indirect a gap a real film also absorbs with a phonon's help, as silicon does, and could be far more efficient.", "The remaining notes are on the crystal's structure and ground state.", "The crystal's relaxation moved far from the starting structure."]}, "run_times": {"this_property": ["HSE06 single point with band energies (10 atoms, 48 k-points, bands at 9 k-points): 16 s on 16 vCPUs (AMD EPYC).", "r²SCAN+rVV10 single point with independent-particle optics (10 atoms, 72 k-points, 110 bands, k·p interpolation between the k-points): 84 s on 4 vCPUs (Intel Xeon).", "r²SCAN+rVV10 single point with independent-particle optics (10 atoms, 72 k-points, 1 k-point for the optics, 19 empty bands): 50 s on 4 vCPUs (Intel Xeon).", "Together these used 13 vCPU-minutes."]}}